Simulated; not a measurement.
{"formula": "MnGeO4", "space_group": "I4_1md", "property": "altermagnetism and spin splitting", "method": {"name": "r²SCAN+U (U = 1.7 eV on Mn)", "program": "dft", "known_error": "Its classing of a given order agreed with a second analysis for all 137 antiferromagnets in our tests, so it is as sure as the calculated order and structure."}, "notes": ["These values belong to the calculated collinear order, which may well not be the real one, and another order would have others.", "The remaining notes are on the crystal's structure and ground state.", "In our tests on oxides, the gap in r²SCAN with a U missed measured ones by 0.5 eV on average, and was about as often too wide as too narrow.", "r²SCAN+U can choose the wrong magnetic order, or give one to a crystal that really has none."], "structure": {"cell": {"a": 6.217, "c": 5.774}, "sites": [["Mn", "4a", 0, 0, 0], ["Ge", "4a", 0, 0, 0.4986], ["O", "8b", 0, 0.3058, 0.5012], ["O", "8b", 0, 0.3062, 0.9983]], "relaxed_in": "r²SCAN+U (U = 1.7 eV on Mn)", "starting_structure": "a calculated one from the Alexandria database"}, "values": {"is_altermagnet": false, "largest_spin_moment_within_a_sphere_μB": 2.58, "best_other_order_less_best_altermagnet_meV_per_magnetic_atom": -2.6}, "ground_state": {"method": "r²SCAN+U", "program": "dft", "energy_above_hull_meV_per_atom": 1, "magnetic_order": "antiferromagnetic"}, "notes_on_the_results": {"notes": ["In the calculated order, spins are opposed in 3/4 of the Mn–Mn pairs at 3.43 Å. The real crystal's pattern can be another.", "It isn't an altermagnet, since a translation takes one spin's atoms to the other's, which makes the two spins' bands the same at every k-point. Of the orders that were searched, the best altermagnet lies 2.6 meV per Mn higher. That compares the best order of each sort on the structure and k-points of the search's rougher runs, and so leaves out what each gains by relaxing."]}}